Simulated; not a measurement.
{"formula": "Ti3N2", "space_group": "R-3m", "property": "surface energy and work function", "of": {"face": "(0 0 0 1)", "termination": "Ti, with N at 1.15 Å beneath it as cut"}, "method": {"name": "r²SCAN on a slab", "program": "dft", "known_error": "In our r²SCAN tests, work functions were 0.2 eV too low on average and up to 0.7 (37 faces of 16 crystals), and five elements' mean surface energies within 21% of measurement; compounds' are untested."}, "notes": ["The surface stress is rough: in our test on one face of a metal, it went from 0.8 to 1.9 N/m with the mesh and the thickness.", "The cut breaks 38.6 Ti–Ti (2.94 Å) bonds per nm², for the two new faces together.", "The slab is bare and stoichiometric. A learned potential (PET-OMat) chose its cut and starting positions, from which r²SCAN relaxed it. A reconstruction may have been missed, and no other thickness was tried."], "values": {"surface_energy_J_per_m2": 2.68, "work_function_eV": 4.8, "tensile_surface_stress_averaged_over_directions_N_per_m": 0.1, "outer_atoms_move_out_from_slab_middle_A": {"Ti": -0.06}}, "structure": {"cell": {"a": 2.997, "c": 21.503}, "sites": [["Ti", "3a", 0, 0, 0], ["Ti", "6c", 0, 0, 0.2221], ["N", "6c", 0, 0, 0.391]], "relaxed_in": "r²SCAN", "starting_structure": "a guess, made by putting other elements into another crystal's structure, and relaxing or resizing it with learned potentials", "slab": {"atoms": 10, "thickness_A": 14.3, "surface_cell": {"a": 3.0, "b": 3.0, "gamma": 120.0}}}, "ground_state": {"method": "r²SCAN", "program": "dft", "energy_above_hull_meV_per_atom": 10, "magnetic_order": "none"}, "run_times": {"this_property": ["The learned potential PET-OMat, first guess at the structure, which DFT may not use (5 atoms): 11 s on 4 vCPUs (AMD EPYC).", "The learned potential PET-OMat, screening and relaxations of candidate slabs, 3 runs (at most 112 atoms): from 25 s (1 face) to 2.4 min (14 faces) on 16 vCPUs (AMD EPYC), summing to 3.6 min.", "r²SCAN relaxation in a fixed cell, 3 runs (cell with vacuum): from 7 s (10 atoms, 169 k-points, 4 steps) to 61 s (30 atoms, 65 k-points, 6 steps) on 16 vCPUs (AMD EPYC), summing to 2.0 min.", "r²SCAN single point, 2 runs (30 atoms, cell with vacuum): 38 s (152 k-points) and 51 s (133 k-points) on 16 vCPUs (AMD EPYC).", "r²SCAN single point, 4 runs: from 14 s (10 atoms, 361 k-points, cell with vacuum) to 63 s (5 atoms, 3,990 k-points) on 4 vCPUs (AMD EPYC), summing to 2.9 min.", "Together these used 2.1 vCPU-hours.", "These runs were for 3 cuts of its faces together."]}}